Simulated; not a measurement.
{"formula": "Sr2RuTaO6", "space_group": "C2/m", "property": "Bader charges", "method": {"name": "r²SCAN, with Bader's analysis of the density", "program": "our DFT code", "known_error": "In our tests on over 100 crystals, our DFT code's and VASP's mean charges of an element differed by 0.01 e in the median, and by about 0.3 e at most, in perchlorates, where our DFT code's match a calculation with all the electrons."}, "notes": ["A Bader charge is not an oxidation state: in a salt it's usually smaller, and in an alloy it also counts how the atoms share the space.", "Our own script averages the atoms' charges, and gives any maximum of the density on a bond between two like atoms of a non-metal or metalloid to those atoms.", "Electrons between the atoms, as in an electride, count as an atom's unless the density has a maximum there.", "The values leave out spin–orbit coupling.", "The remaining notes are on the crystal's structure and ground state.", "Without a U, r²SCAN can turn an insulating oxide or halide with moments into a metal.", "The magnetic orders were compared without spin–orbit coupling, which is strong on Ru, and can change which is lowest.", "r²SCAN can give a metal moments that are too large, or that the real one lacks, and can choose the wrong order."], "structure": {"cell": {"a": 9.75, "b": 5.601, "c": 5.684, "beta": 125.83}, "sites": [["Sr", "4i", 0.252, 0, 0.7495], ["Ru", "2a", 0, 0, 0], ["Ta", "2d", 0, 0.5, 0.5], ["O", "4i", 0.2524, 0, 0.203], ["O", "8j", 0.0255, 0.2526, 0.2803]], "relaxed_in": "r²SCAN", "starting_structure": "a calculated one, made by putting other elements into a structure from the Materials Project or the Crystallography Open Database and relaxing it with the learned potential PET-OMat"}, "values": {"mean_charges_e": {"Sr": 1.64, "Ru": 1.6, "Ta": 2.91, "O": -1.3}, "mean_basin_volumes_Å3": {"Sr": 15.8, "Ru": 11.3, "Ta": 8.9, "O": 12.3}}, "ground_state": {"method": "r²SCAN", "program": "our DFT code", "energy_above_hull_meV_per_atom": 15, "magnetic_order": "ferromagnetic"}, "run_times": {"this_property": ["Our DFT code, r²SCAN single point with Bader charges (10 atoms, 800 k-points, spin-polarised): 49 s on 16 vCPUs (AMD EPYC)."]}}